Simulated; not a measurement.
{"material": "amorphous SiO₂/largely crystalline HfO₂ with an oxide layer of 75% In and 25% Ta", "family": "dipole layers between amorphous silica and largely crystalline hafnia", "design": {"dopant": "Ta", "codopant": "In", "share": 75}, "added_cations_1e14_per_cm2": {"In": 5.44, "Ta": 1.81}, "method": "Learned potentials made this structure. NEP89 quenched the two films, and PET-MAD relaxed them, and then, with every mass set to 25 u, melted the middle of the stack at 5000 K, held it at 3200 K for 4.5 ps, cooled it to 1400 K in 9 ps and then to 100 K, and relaxed it. r²SCAN at 500 eV (PAW, Γ point, dipole correction) then relaxed it for up to 12 steps, towards 0.12 eV/Å. Atoms tagged 0 stayed where the potentials put them, and those tagged 2 moved as one body. The undoped stacks' and crystalline oxides' values were calculated beforehand in the DFT code, with the same PAW files. A threshold shift is the vacuum step of a blank, which is the same stack with a layer of HfO₂, less this stack's.", "check_against_measurements": "This method missed its check: for six elements, differences between mean shifts were 0.32 V off, where 0.25 was allowed and predicting no change gives 0.44. That supports a large change's direction, and not its size. The other quantities are unchecked. No measured shift was compared for In.", "limits": "There is no silicon channel, gate metal or fixed charge, and the layer was put at the interface by hand. The potentials have no explicit long-range electrostatics. PET-MAD's energies favour large dipoles more than r²SCAN's do, so it probably exaggerates differences between layers. The slab's free faces can set its gap. The melt's height is fixed by an assumed volume for each oxide, which the added thickness mostly repeats.", "note": "This is one small glass. Its step scatters from glass to glass by 0.6 to 1.2 V, depending on the layer, so only the mean of many is a prediction. A state's shares are as the DFT code divides it among the atoms, and another division would give other shares.", "zero_of_the_shifts": "The blank only adds HfO₂ to HfO₂, which should shift nothing, yet its vacuum step lies 0.26 ± 0.05 V from that of the stack with no layer, for an unknown cause. So the zero of these shifts is unsure by about that much, and those from the blank were mostly more negative than the measured ones. This layer's mean shift is negative from the blank and positive from the stack with no layer, so the calculation doesn't show which way it moves a threshold.", "threshold_shift_of_all_cells_V": {"mean": -0.159, "standard_error": 0.066, "cells": 127, "mean_from_the_stack_with_no_layer": 0.106}, "r2SCAN": {"vacuum_step_hafnia_less_silica_eV": -1.895, "slab_gap_eV": 3.234, "highest_filled_state_shares": {"O": 0.96, "Si": 0.01, "Hf": 0.0, "Ta": 0.02, "In": 0.02}, "lowest_empty_state_shares": {"O": 0.55, "Si": 0.02, "Hf": 0.07, "Ta": 0.01, "In": 0.35}, "threshold_shift_V": 0.605, "largest_force_left_eV_per_angstrom": 0.205, "dopants": {"In": {"effective_coordination_number": 4.6, "oxygen_bond_angstrom": 2.115, "share_of_its_oxygens_on_Si": 0.33, "share_of_its_oxygens_on_Hf": 0.48}, "Ta": {"effective_coordination_number": 4.51, "oxygen_bond_angstrom": 1.902, "share_of_its_oxygens_on_Si": 0.4, "share_of_its_oxygens_on_Hf": 0.3}}, "Si_O_Si_bridges": 42, "oxygens_on_one_Si": 12, "O_O_bonds": 0}, "structure_from_the_learned_potentials": {"cell_angstrom": [10.5, 10.5, 29.0], "elements": "O O O Si O Si Si Si Si O O O Si O O Si O O Si O Si O O Si O Si O Si O Si O O O O O Si O O Si O Si O O O O O O Si O O O O O O O Si O Si Si Si Si O Si O O O O O Si O O O O Hf O Hf Hf O O O O O O O O O Hf Hf O O O Hf O Hf O O O O Hf O Hf O O O Hf O Hf Hf O O O O Hf Hf Hf O Hf Hf O Hf O O O Hf Hf Hf O O O Hf O Hf O O O O O O O O Hf O O O Ta O O O O O O O O In In In In In O O Ta O O O O In", "tags": "1010011110010111110000110000100011111101010100100001000111101011010101002212212212222111212111222221221121112122122111121111221212211121211112221111111111111111111111", "positions_angstrom": [[2.923, 5.804, 9.961], [8.64, 5.703, 7.413], [2.194, 9.794, 9.032], [5.654, 4.928, 6.603], [6.681, 10.021, 8.712], [5.366, 0.358, 8.458], [2.966, 6.711, 17.344], [2.747, 6.289, 11.54], [1.78, 4.926, 9.157], [6.353, 4.644, 8.05], [8.553, 8.902, 7.295], [2.209, 8.094, 16.886], [1.719, 0.686, 8.394], [5.801, 1.364, 12.13], [6.744, 5.948, 11.09], [10.203, 0.492, 10.483], [4.116, 1.426, 14.127], [1.186, 2.718, 12.667], [2.967, 1.622, 5.825], [2.766, 3.223, 5.514], [8.082, 9.222, 8.792], [2.188, 3.916, 7.883], [7.865, 7.844, 9.59], [2.172, 3.517, 11.692], [8.873, 7.211, 5.266], [7.969, 4.474, 8.26], [9.904, 9.843, 5.254], [2.728, 4.519, 6.467], [8.036, 4.063, 12.39], [0.227, 0.651, 5.795], [0.451, 7.987, 6.635], [4.494, 1.259, 5.331], [6.007, 3.445, 10.664], [9.185, 10.163, 9.524], [8.338, 4.351, 9.801], [3.403, 8.804, 8.637], [0.879, 1.319, 9.682], [6.357, 8.4, 11.647], [8.563, 2.838, 5.872], [9.705, 6.38, 18.108], [8.208, 5.837, 5.842], [4.791, 1.07, 9.795], [2.876, 1.287, 7.419], [3.521, 2.689, 11.304], [8.455, 3.114, 7.486], [5.592, 3.574, 5.738], [1.395, 7.169, 11.701], [9.53, 8.482, 6.081], [0.432, 0.506, 7.41], [6.58, 5.996, 5.795], [1.726, 0.815, 5.133], [4.227, 8.455, 9.984], [4.114, 5.325, 6.729], [0.811, 6.047, 8.422], [7.326, 1.817, 5.456], [7.529, 7.369, 11.113], [4.225, 9.752, 12.38], [4.968, 0.422, 13.252], [4.727, 8.447, 11.535], [1.43, 6.865, 7.17], [5.019, 2.201, 10.938], [1.761, 5.754, 6.018], [7.266, 4.421, 11.045], [1.264, 3.954, 10.355], [8.563, 4.352, 5.186], [4.028, 7.103, 12.114], [5.712, 1.647, 7.57], [4.418, 9.726, 7.764], [5.797, 2.002, 5.999], [9.238, 1.402, 11.463], [2.737, 7.598, 7.8], [9.898, 2.016, 5.491], [8.139, 2.938, 22.054], [9.612, 9.937, 23.439], [9.537, 1.151, 19.648], [9.614, 2.937, 23.439], [1.775, 8.187, 22.335], [1.209, 2.959, 18.237], [0.408, 4.685, 23.806], [2.888, 6.436, 22.051], [6.942, 7.583, 15.387], [5.609, 6.438, 21.857], [8.467, 1.188, 23.867], [3.216, 4.687, 23.865], [8.137, 6.44, 22.055], [4.336, 1.536, 20.01], [3.025, 2.96, 19.433], [8.295, 0.193, 18.177], [0.408, 8.187, 23.809], [6.431, 6.125, 18.044], [5.608, 9.937, 21.858], [5.888, 2.92, 19.604], [4.359, 4.394, 19.955], [0.598, 6.207, 19.571], [0.362, 2.936, 21.851], [5.656, 1.186, 23.814], [2.89, 2.937, 22.05], [8.468, 8.189, 23.867], [4.362, 2.936, 23.441], [3.731, 6.93, 18.757], [7.026, 1.188, 22.343], [3.215, 1.188, 23.864], [8.648, 4.595, 16.581], [7.345, 3.168, 18.212], [7.027, 4.688, 22.341], [9.977, 6.45, 14.942], [5.34, 10.111, 19.777], [0.446, 9.971, 19.652], [0.359, 9.936, 21.852], [8.47, 9.717, 16.386], [0.36, 6.437, 21.852], [8.469, 4.69, 23.866], [7.778, 2.772, 15.989], [7.024, 8.188, 22.344], [1.777, 4.685, 22.335], [9.258, 9.237, 19.073], [5.32, 6.33, 19.742], [0.765, 1.938, 16.62], [0.642, 8.606, 14.093], [4.359, 9.936, 23.442], [1.244, 8.094, 20.094], [4.325, 9.651, 16.061], [1.65, 4.527, 20.228], [8.085, 5.069, 18.497], [1.776, 1.187, 22.335], [9.613, 6.437, 23.438], [3.873, 6.08, 16.202], [5.657, 4.686, 23.811], [6.862, 4.768, 20.22], [4.36, 6.436, 23.441], [5.612, 2.936, 21.857], [0.014, 5.358, 16.356], [0.458, 9.898, 11.418], [0.962, 10.49, 17.749], [3.215, 8.187, 23.863], [6.095, 8.181, 20.204], [0.408, 1.188, 23.806], [1.642, 5.781, 17.729], [4.385, 2.934, 17.913], [6.842, 1.104, 20.134], [10.479, 2.818, 19.877], [2.887, 9.937, 22.051], [8.136, 9.938, 22.054], [5.656, 8.187, 23.816], [2.837, 9.874, 17.108], [3.565, 9.838, 18.787], [2.645, 1.237, 16.359], [0.571, 3.601, 15.587], [1.597, 1.393, 20.241], [8.956, 7.268, 11.872], [6.497, 1.303, 16.274], [8.633, 2.125, 14.247], [9.591, 4.618, 19.842], [4.607, 2.244, 15.952], [6.361, 9.55, 15.981], [9.04, 8.248, 15.076], [5.891, 5.923, 15.934], [7.932, 0.588, 12.997], [2.636, 4.913, 12.392], [6.278, 10.274, 13.969], [0.04, 8.366, 12.424], [6.419, 9.935, 18.145], [9.296, 1.716, 17.025], [6.078, 3.898, 15.533], [8.903, 9.358, 13.26], [9.746, 3.103, 12.726]]}, "structure_after_r2SCAN": {"cell_angstrom": [10.5, 10.5, 29.0], "elements": "O O O Si O Si Si Si Si O O O Si O O Si O O Si O Si O O Si O Si O Si O Si O O O O O Si O O Si O Si O O O O O O Si O O O O O O O Si O Si Si Si Si O Si O O O O O Si O O O O Hf O Hf Hf O O O O O O O O O Hf Hf O O O Hf O Hf O O O O Hf O Hf O O O Hf O Hf Hf O O O O Hf Hf Hf O Hf Hf O Hf O O O Hf Hf Hf O O O Hf O Hf O O O O O O O O Hf O O O Ta O O O O O O O O In In In In In O O Ta O O O O In", "tags": "1010011110010111110000110000100011111101010100100001000111101011010101002212212212222111212111222221221121112122122111121111221212211121211112221111111111111111111111", "positions_angstrom": [[2.887, 5.732, 9.973], [8.64, 5.703, 7.413], [2.237, 9.801, 9.028], [5.654, 4.928, 6.603], [6.681, 10.021, 8.712], [5.365, 0.355, 8.443], [2.486, 6.1, 17.203], [2.673, 6.184, 11.544], [1.742, 4.893, 9.149], [6.353, 4.644, 8.05], [8.553, 8.902, 7.295], [1.746, 7.483, 16.736], [1.719, 0.686, 8.394], [5.642, 1.23, 12.151], [6.738, 5.83, 11.08], [10.193, 0.439, 10.553], [3.765, 1.099, 13.986], [1.095, 2.568, 12.59], [2.967, 1.622, 5.825], [2.766, 3.223, 5.514], [8.082, 9.222, 8.792], [2.188, 3.916, 7.883], [7.817, 7.814, 9.546], [2.057, 3.426, 11.657], [8.873, 7.211, 5.266], [7.969, 4.474, 8.26], [9.904, 9.843, 5.254], [2.728, 4.519, 6.467], [8.113, 3.992, 12.429], [0.227, 0.651, 5.795], [0.451, 7.987, 6.635], [4.494, 1.259, 5.331], [6.06, 3.316, 10.741], [9.2, 10.088, 9.571], [8.342, 4.303, 9.796], [3.422, 8.796, 8.599], [0.864, 1.247, 9.719], [6.31, 8.287, 11.6], [8.563, 2.838, 5.872], [9.235, 5.78, 18.001], [8.208, 5.837, 5.842], [4.766, 1.044, 9.778], [2.876, 1.287, 7.419], [3.472, 2.676, 11.273], [8.455, 3.114, 7.486], [5.592, 3.574, 5.738], [1.354, 7.118, 11.693], [9.53, 8.482, 6.081], [0.432, 0.506, 7.41], [6.58, 5.996, 5.795], [1.726, 0.815, 5.133], [4.261, 8.308, 9.882], [4.114, 5.325, 6.729], [0.811, 6.047, 8.422], [7.326, 1.817, 5.456], [7.481, 7.262, 11.036], [4.058, 9.588, 12.178], [4.742, 0.197, 13.139], [4.679, 8.282, 11.441], [1.43, 6.865, 7.17], [4.963, 2.155, 10.945], [1.761, 5.754, 6.018], [7.327, 4.31, 11.087], [1.2, 3.901, 10.308], [8.563, 4.352, 5.186], [3.998, 6.957, 12.07], [5.712, 1.647, 7.57], [4.433, 9.723, 7.732], [5.797, 2.002, 5.999], [9.162, 1.289, 11.522], [2.737, 7.598, 7.8], [9.898, 2.016, 5.491], [7.612, 2.285, 21.902], [9.086, 9.284, 23.286], [9.039, 0.488, 19.555], [9.088, 2.284, 23.286], [1.249, 7.534, 22.183], [0.709, 2.357, 18.055], [-0.118, 4.032, 23.654], [2.362, 5.784, 21.899], [6.506, 7.096, 15.175], [5.083, 5.786, 21.705], [7.941, 0.536, 23.715], [2.69, 4.034, 23.713], [7.61, 5.787, 21.902], [3.833, 0.894, 19.854], [2.52, 2.327, 19.311], [7.802, -0.416, 18.051], [-0.119, 7.535, 23.657], [5.94, 5.538, 17.907], [5.082, 9.284, 21.705], [5.386, 2.289, 19.46], [3.848, 3.757, 19.856], [0.122, 5.572, 19.437], [-0.165, 2.284, 21.698], [5.13, 0.534, 23.662], [2.364, 2.284, 21.898], [7.941, 7.536, 23.715], [3.836, 2.283, 23.289], [3.208, 6.298, 18.642], [6.499, 0.536, 22.19], [2.689, 0.535, 23.712], [8.173, 4.039, 16.475], [6.896, 2.586, 18.121], [6.501, 4.035, 22.188], [9.547, 5.997, 14.88], [4.84, 9.459, 19.599], [-0.03, 9.341, 19.473], [-0.167, 9.283, 21.699], [8.01, 9.191, 16.245], [-0.167, 5.785, 21.7], [7.942, 4.037, 23.714], [7.279, 2.225, 15.928], [6.497, 7.536, 22.192], [1.251, 4.033, 22.183], [8.798, 8.6, 18.884], [4.806, 5.686, 19.597], [0.256, 1.338, 16.451], [0.352, 8.253, 14.144], [3.833, 9.284, 23.289], [0.751, 7.46, 19.958], [3.847, 9.08, 15.809], [1.138, 3.869, 20.08], [7.597, 4.494, 18.386], [1.25, 0.535, 22.182], [9.086, 5.785, 23.286], [3.428, 5.481, 16.081], [5.13, 4.034, 23.659], [6.349, 4.147, 20.078], [3.834, 5.783, 23.289], [5.085, 2.284, 21.704], [-0.486, 4.809, 16.222], [0.409, 9.84, 11.527], [0.482, 9.901, 17.561], [2.688, 7.534, 23.711], [5.578, 7.535, 20.064], [-0.119, 0.535, 23.654], [1.159, 5.159, 17.564], [3.9, 2.359, 17.814], [6.335, 0.455, 19.966], [9.96, 2.178, 19.708], [2.361, 9.285, 21.899], [7.61, 9.285, 21.902], [5.129, 7.534, 23.664], [2.363, 9.28, 16.862], [3.104, 9.235, 18.536], [2.152, 0.673, 16.171], [0.005, 3.022, 15.323], [1.082, 0.772, 20.079], [8.919, 7.145, 11.787], [5.99, 0.765, 16.263], [8.246, 1.761, 14.21], [9.1, 3.99, 19.716], [4.131, 1.776, 15.855], [5.901, 9.06, 15.789], [8.625, 7.817, 14.851], [5.457, 5.439, 15.768], [7.677, 0.334, 12.81], [2.494, 4.82, 12.401], [6.012, 9.993, 13.865], [-0.062, 8.237, 12.401], [5.939, 9.263, 17.992], [8.821, 1.156, 16.965], [5.623, 3.388, 15.462], [8.73, 9.176, 13.207], [9.664, 2.841, 13.042]]}, "run_times": ["melt and quench of 2 cells with the learned potential PET-MAD, 64 runs (166 atoms): 2,047 to 6,101 s each on 4 vCPUs (AMD EPYC, Intel Xeon).", "r²SCAN relaxation, 128 runs (166 atoms): 127 to 1,337 s each on 16 vCPUs (AMD EPYC, Intel Xeon).", "HSE06 single point, 4 runs (166 atoms): 655 to 1,292 s each on 16 vCPUs (AMD EPYC, Intel Xeon)."]}